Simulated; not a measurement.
{"formula": "Au3TaTe4", "space_group": "P-43m", "property": "lattice thermal conductivity", "of": {"temperature_K": 300}, "method": {"name": "the phonons' Boltzmann equation with three-phonon, four-phonon and isotope scattering, and wave-like tunnelling between branches, on forces from r²SCAN+rVV10", "program": "The DFT code, phono3py 4.13 and FourPhonon 1.3, with our own scripts for the force constants", "known_error": "In our test of r²SCAN near 300 K on 44 crystals that are bonded in three dimensions, it lay typically 13% above single crystals' measured values and 50% above polycrystals', and one in ten was off by a factor of 2."}, "notes": ["The crystal is taken as perfectly ordered, and any mixing of its elements on one kind of site, as in a solid solution, would usually lower the conductivity, and greatly if their masses differ widely.", "The conductivity is a mean over directions, for the perfect lattice as it is at 0 K, whether or not that survives to this temperature.", "The force constants were fitted to the forces in 78 randomly displaced supercells, with Born charges found by perturbation theory with r²SCAN.", "The strongest bonds set the cubic forces' share, which says little of a loosely held atom.", "The carriers' medians are weighted by the heat that each mode carries, and that of the free path needn't be the product of the other two. These medians follow whichever modes still carry the heat, so more scattering can raise them.", "Branches are counted from the lowest at each wavevector.", "The phonons' mesh has 1,331 wavevectors, and a listed mode's share of the heat is that of all its equivalent wavevectors together. The modes nearest Γ also stand for the longer waves that the mesh misses, so their shares, and those of the lowest frequencies, depend on the mesh. The four-phonon rates are sampled at random, so the lifetime and share of a mode that is scattered mostly that way can be far off.", "Tunnelling between branches is in the conductivity, and is left out of the shares of the heat and of the medians.", "Wavevectors q are in the reciprocal axes of the conventional cell.", "The values leave out spin–orbit coupling.", "The remaining notes are on the crystal's structure and ground state.", "The gap in r²SCAN+rVV10 is typically 20 to 30% too narrow, by our tests."], "values": {"conductivity_W_per_m_K": 1.9, "isotopically_pure_conductivity_W_per_m_K": 1.9, "conductivity_in_100_nm_grains_W_per_m_K": 0.93, "frequency_below_which_heat_is_carried_in_100_nm_grains_cm-1": {"50%": 23, "90%": 36}, "percent_of_heat_by_the_lowest_three_branches_in_100_nm_grains": 86, "lattice_thermal_diffusivity_mm2_per_s": 1.4, "isochoric_heat_capacity_MJ_per_m3_K": 1.34, "heat_carriers": {"median_free_path_nm": 98, "median_speed_km_per_s": 1.2, "median_lifetime_ps": 71, "percent_of_heat_capacity_that_carries_half_the_heat": 0.39}, "frequency_below_which_heat_is_carried_cm-1": {"50%": 16, "90%": 32}, "percent_of_heat_by_frequency_cm-1": {"0 to 10": 27, "10 to 15": 15, "15 to 20": 16, "20 to 25": 20, "25 to 30": 10, "30 to 35": 7, "35 to 40": 3, "over 40": 3}, "percent_of_heat_by_branch": {"1": 33, "2": 32, "3": 28, "4": 3, "5": 1, "6": 2, "7 to 24": 1}, "modes_that_carry_the_most_heat": [{"branch": 2, "at": "q = (1/11, 0, 0)", "equivalent_wavevectors": 6, "frequency_cm-1": 7, "speed_km_per_s": 1.3, "lifetime_ps": 630, "percent_of_heat": 8.4}, {"branch": 1, "at": "q = (1/11, 0, 0)", "equivalent_wavevectors": 6, "frequency_cm-1": 7, "speed_km_per_s": 1.3, "lifetime_ps": 630, "percent_of_heat": 8.4}, {"branch": 1, "at": "q = (1/11, 1/11, 0)", "equivalent_wavevectors": 12, "frequency_cm-1": 10, "speed_km_per_s": 1.4, "lifetime_ps": 330, "percent_of_heat": 8.0}, {"branch": 3, "at": "q = (1/11, 1/11, 0)", "equivalent_wavevectors": 12, "frequency_cm-1": 16, "speed_km_per_s": 2.2, "lifetime_ps": 100, "percent_of_heat": 6.7}, {"branch": 3, "at": "q = (1/11, 0, 0)", "equivalent_wavevectors": 6, "frequency_cm-1": 12, "speed_km_per_s": 2.4, "lifetime_ps": 110, "percent_of_heat": 4.9}, {"branch": 1, "at": "q = (2/11, 1/11, 0)", "equivalent_wavevectors": 24, "frequency_cm-1": 14, "speed_km_per_s": 1.2, "lifetime_ps": 130, "percent_of_heat": 3.8}, {"branch": 3, "at": "q = (2/11, 1/11, 0)", "equivalent_wavevectors": 24, "frequency_cm-1": 25, "speed_km_per_s": 1.8, "lifetime_ps": 46, "percent_of_heat": 3.2}, {"branch": 3, "at": "q = (1/11, 1/11, 1/11)", "equivalent_wavevectors": 8, "frequency_cm-1": 20, "speed_km_per_s": 2.2, "lifetime_ps": 81, "percent_of_heat": 3.0}], "heat_capacity_weighted_anharmonic_linewidth_percent_of_frequency": 2.9, "cubic_forces_at_classical_thermal_displacements_percent_of_harmonic": 22, "four_phonon_percent_of_heat_carrying_phonons_scattering": 19, "tunnelling_percent_of_conductivity": 3}, "structure": {"cell": {"a": 6.212}, "sites": [["Au", "3c", 0, 0.5, 0.5], ["Ta", "1b", 0.5, 0.5, 0.5], ["Te", "4e", 0.2468, 0.2468, 0.2468]], "relaxed_in": "r²SCAN+rVV10", "starting_structure": "a calculated one from the Alexandria database"}, "ground_state": {"method": "r²SCAN+rVV10", "program": "dft", "energy_above_hull_meV_per_atom": 8, "magnetic_order": "none"}, "notes_on_the_results": {"notes": ["The conductivity would be 25% higher without four-phonon scattering, and 1% lower in the relaxation-time approximation.", "Our own correction for the longest sound waves, which phono3py's mesh samples poorly, gives 16% of the conductivity.", "The grains' walls are taken to scatter every phonon. The conductivity in grains includes 0.05 W/(m K) of tunnelling, which was calculated again with the walls' scattering added to the modes' widths.", "By the fitted force constants, the lowest optical mode at Γ is 33 cm⁻¹, with 74% of its kinetic energy on Au and 26% on Te; and the lowest mode of the waves that double the cell, at M, is 18 cm⁻¹, with 66% of its kinetic energy on Au and 34% on Te. Under 40 cm⁻¹ the fit can be off by tens of cm⁻¹, and can hide a weak instability. A mode can be low because its atoms are heavy, so these shares needn't show which atom is held most loosely.", "A separate calculation of its harmonic spectrum, by frozen waves, found no imaginary mode at its own wavevectors."]}, "run_times": {"this_property": ["Drawing of randomly displaced supercells: 1 s on 4 vCPUs (AMD EPYC).", "r²SCAN+rVV10 single point, 70 runs: from 8 s (24 atoms, 12 k-points) to 38 s (40 atoms, 18 k-points) on 16 vCPUs, summing to 17 min.", "r²SCAN+rVV10 single point, 12 runs (24 atoms): from 16 s to 25 s (both of those: 2×2×2 k-mesh) on 4 vCPUs (AMD EPYC), summing to 4.2 min.", "r²SCAN DFPT permittivity and Born charges with their ground state (8 atoms, 54 k-points, further k-points of its own for the field's response): 54 s on 4 vCPUs (AMD EPYC).", "phono3py and FourPhonon, phonon Boltzmann transport with three-phonon scattering and randomly sampled four-phonon processes, after a fit of force constants to given forces (8 atoms, 1,331 three-phonon q-points): 60 s on 16 vCPUs (Intel Xeon).", "Together these used 5.0 vCPU-hours."]}}